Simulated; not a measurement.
{"formula": "FeBO3", "space_group": "R-3c", "property": "the electronic and static permittivities, Born charges and optical vibrations at Γ", "method": {"name": "the dielectric response, starting from the crystal as relaxed in RPBE", "program": "our DFT code", "run_in": "RPBE", "as_run": ["Our DFT code calculated the response to a field and the vibrations at Γ by perturbation theory in RPBE, for the relaxed crystal, in its magnetic order."], "by_quantity": ["birefringence: RPBE, of the electrons alone, at long wavelengths; in size", "refractive index: RPBE, of the electrons alone, at long wavelengths"], "in_general": "Perturbation theory gives the electronic permittivity and, except in most magnets, the Born charges. Where it can't take the ground state's functional, another stands in. Harmonic vibrations give the ions' part. Against measurements, r²SCAN's electronic permittivity was typically 5% off (HSE06's 2%), at worst 31% high or 66% low, and the top frequency 3%. Across 120 crystals, r²SCAN's static permittivity was typically 4% off below 20, and 21% above. Our DFT code gives the electrons' response and force constants. A repeat uses VASP. Our own scripts take slopes where runs give only forces or Berry phases, impose symmetry and sum rules, find the modes, and apply Gonze and Lee's formulas.", "caveats": ["In our tests r²SCAN's ε∞ was 7% above measurement in GaAs, but 29% in Cu₂O, whose band edge has d states."]}, "notes": ["Our DFT code calculated the response to a field and the vibrations at Γ by perturbation theory in RPBE, for the relaxed crystal, in its magnetic order."], "caution": "Some of these results are doubtful; see the notes after them.", "values": {"electronic_permittivity": 9.35, "static_permittivity": 34.7, "refractive_index": 3.057, "birefringence": 0.018, "lowest_optical_vibration_at_Γ_in_cm⁻¹": 171, "highest_vibration_at_Γ_without_the_longitudinal_shift_in_cm⁻¹": 1144, "highest_vibration_at_Γ_with_the_longitudinal_shift_in_cm⁻¹": 1235}, "structure": {"cell": {"a": 4.699, "c": 14.899}, "sites": [["Fe", "6b", 0, 0, 0], ["B", "6a", 0, 0, 0.25], ["O", "18e", 0.2964, 0, 0.25]], "relaxed_in": "RPBE", "starting_structure": "a measured one from the Crystallography Open Database"}, "notes_on_the_results": {"notes": ["Electronic permittivity ε∞, with the ions held: 9.31 in the plane of a and b and 9.42 along c, with a mean of 9.35. Well below the gap and above the vibrations, the mean gives a refractive index of 3.057, and the birefringence is 0.018, with the higher index for a field along c. In RPBE, whose gaps are usually too narrow, the least direct gap is only 0.93 eV, so the index and the figures that follow from it may be too large. In our tests r²SCAN's ε∞ was 7% above measurement in GaAs, but 29% in Cu₂O, whose band edge has d states.", "Born charges in e, as means over directions: Fe +4.79, B +2.73 (principal values +0.78, +3.70 and +3.70), O −2.50 (principal values −3.23, −3.19 and −1.09).", "Static permittivity, with the ions free and the cell held: 31.6 in the plane of a and b and 40.8 along c, with a mean of 34.7. Of the 25.3 that the ions add to the mean, 9.44 comes from the vibration at 171 cm⁻¹ (kinetic energy 51% Fe and 41% O), 5.01 from that at 232 cm⁻¹ (50% Fe and 49% O) and 4.47 from that at 269 cm⁻¹ (83% O and 15% Fe). The polar vibrations' mean frequency, weighted by what each adds and taken over inverse squares, is 202 cm⁻¹.", "Optical vibrations at Γ, without the longitudinal shift, run from 171 to 1144 cm⁻¹, and number 27. The lowest one's kinetic energy is 51% Fe and 41% O, and the highest one's 76% B and 24% O. With the field that a long polar wave brings, the highest frequency in any direction is 1235 cm⁻¹."], "on_the_method": {"caveats": ["In RPBE, whose gaps are usually too narrow, the least direct gap is only 0.93 eV, so the index and the figures that follow from it may be too large."]}}, "run_times": {"this_calculation": ["Our DFT code, RPBE DFPT Γ-point phonons, permittivity and Born charges with their ground state (10 atoms, 245 k-points, 384-point k-mesh for the field's response in a reduced basis, spin-polarised): 2.5 min on 16 vCPUs (AMD EPYC)."]}}